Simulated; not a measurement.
{"formula": "Rb3Ag2F6", "space_group": "I4/mmm", "property": "orbital make-up of the electronic states", "method": {"name": "r²SCAN, with Löwdin's projections of the states", "program": "our DFT code", "known_error": "In our tests on 61 crystals, our DFT code and VASP agreed within 0.05 eV on a centre and 1 point on a share nine times in ten, but another choice of orbitals often changes a share by 10 to 60% of itself, and typically moves a centre by 0.1 eV, or by 0.3 for an early metal's d and 0.7 for a metal's p."}, "notes": ["Our DFT code projects the states on free atoms' orbitals, made orthogonal by Löwdin's method, and our own script averages over energy, so counts and shares are approximate.", "A shell's centre is the mean energy of the middle 80% of its filled states, over all its element's atoms, and its marks are the means around their 10% and 90% points. Its count includes its share of the bonds, so a formally empty shell has one too.", "What a shell has below the lowest energy that is counted, as in the 2s bands of N, O and F, is left out, so its count can be short.", "Energies are from the Fermi level, and states are counted down to −12 eV, or −17 for Rb 4p. A shell may have gaps between its marks, so its centre is a mean and needn't be a level. Weight in a distant band can pull a mark far out, and the centre too.", "Densities of states are of both spins, and are converged to about 5%, except beside narrow peaks and in dips. Those at the Fermi level are averaged over about 0.1 eV, so beside a steep edge they take in its tail.", "The empty d shell of Rb isn't projected on, though those of Ca, Sr and Ba are. So the other atoms' figures take in part of that weight, and can read up to about a fifth higher than they would beside one of those three.", "The rest of the states lies in shells that aren't named, such as most elements' outer s, or in no orbital, as between the atoms. Most metals' empty p shells aren't projected on, so their neighbours' counts and shares take in part of that weight.", "These states are calculated without spin–orbit coupling, which would split Rb 4p."], "caution": "The crystal's structure or ground state is in some doubt; see the notes after the results.", "structure": {"cell": {"a": 4.345, "c": 22.293}, "sites": [["Rb", "2a", 0, 0, 0], ["Rb", "4e", 0, 0, 0.1838], ["Ag", "4e", 0, 0, 0.4091], ["F", "4e", 0, 0, 0.3046], ["F", "8g", 0, 0.5, 0.0821]], "relaxed_in": "r²SCAN", "starting_structure": "a calculated one from the Alexandria database"}, "values": {"filled_shells": {"Rb 4p": {"electrons_per_atom": 6.0, "centre_eV": -9.23, "lower_mark_eV": -9.6, "upper_mark_eV": -9.0}, "Ag 4d": {"electrons_per_atom": 9.6, "centre_eV": -2.35, "lower_mark_eV": -4.8, "upper_mark_eV": -0.8}, "F 2p": {"electrons_per_atom": 5.7, "centre_eV": -3.26, "lower_mark_eV": -5.4, "upper_mark_eV": -1.4}}, "states_at_the_fermi_level_per_eV_per_atom": 0.15, "mean_states_per_eV_per_atom_in_ranges_from_the_fermi_level": {"−1.5 to 0 eV": 0.45, "−0.3 to 0 eV": 0.23, "0 to 0.3 eV": 0.13, "0 to 1.5 eV": 0.061}, "shares_at_the_fermi_level_percent": {"Ag 4d": 61, "F 2p": 36, "the rest": 3}, "states_at_the_fermi_level_per_eV_per_atom_of_its_element": {"Ag 4d": 0.5, "F 2p": 0.1}}, "ground_state": {"method": "r²SCAN", "program": "our DFT code", "energy_above_hull_meV_per_atom": 13, "magnetic_order": "none"}, "notes_on_the_results": {"notes": ["Within 1.5 eV of the Fermi level the density of states, per eV and atom and averaged over about 0.1 eV, is highest (2.03) at the lower end of that range. Within 1.5 eV of the Fermi level it is lowest (0.000) at the upper end of that range.", "The remaining notes are on the crystal's structure and ground state.", "By the formula's charges, there are holes on its Ag or its anions, which r²SCAN may spread too far. So the real crystal may have moments or a gap, as most other salts with such holes do in our calculations."]}, "run_times": {"this_property": ["Our DFT code, r²SCAN single point with density of states (11 atoms, 8×8×8 k-mesh, 16×16×16 k-mesh for the density of states): 30 s on 16 vCPUs (Intel Xeon)."]}}